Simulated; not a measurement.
{"formula": "Ti6C3O2", "space_group": "C2/m", "property": "relaxed structure and formation energy", "method": {"name": "r²SCAN", "program": "dft", "known_error": "On alloys and other crystals with few anions or none in our tests, it missed measured formation enthalpies by 0.05 eV per atom and volumes by 1.5% on average. Its competing phases and elements may have used one too. Put on one zero, their energies agreed within 0.13 meV per atom in nine of ten, but about one magnetic run in fifty ended in another state."}, "notes": ["A learned potential took the relaxation's first steps, and DFT finished it. No distortion of lower symmetry was looked for, except any that an order of spins or orbitals brings, so the crystal may be unstable against one.", "The hull is built from a list of measured and predicted phases of these elements, in the same method. Most of those were relaxed by a learned potential and then loosely by DFT, which in a few left the potential's cell as it was.", "In our tests the cohesive energies of 22 transition metals missed by 0.4 eV per atom on average, and a compound carries its elements' errors in proportion.", "The states at the Fermi level are averaged over about 0.1 eV.", "A label such as Ti1 counts that element's sites, in the structure's order.", "The formation energy is relative to ω-Ti (lower in r²SCAN than its usual form), graphite and O₂ molecules.", "Our list of phases has no other structure of this formula, so none was compared."], "structure": {"cell": {"a": 5.267, "b": 9.107, "c": 5.247, "beta": 109.56}, "sites": [["Ti", "4i", 0.2456, 0, 0.7706], ["Ti", "8j", 0.2406, 0.1725, 0.238], ["C", "2a", 0, 0, 0], ["C", "4g", 0, 0.334, 0], ["O", "4h", 0, 0.1661, 0.5]], "relaxed_in": "r²SCAN", "before_relaxation": {"source": "a calculated one from the Alexandria database", "space_group": "C2/m", "cell": {"a": 5.291, "b": 9.134, "c": 5.275, "beta": 109.49}, "sites": [["Ti", "4i", 0.2451, 0, 0.7707], ["Ti", "8j", 0.2406, 0.1727, 0.2383], ["C", "2a", 0, 0, 0], ["C", "4g", 0, 0.3344, 0], ["O", "4h", 0, 0.1664, 0.5]]}}, "values": {"formation_energy_eV_per_atom": -1.683, "energy_above_hull_meV_per_atom": 0, "cohesive_energy_eV_per_atom": 6.83, "band_gap_eV": 0.0, "states_at_fermi_level_per_eV_per_atom": 0.31, "unenhanced_sommerfeld_coefficient_mJ_per_K2_per_mol_of_atoms": 0.72, "density_g_per_cm3": 4.98, "volume_Å3_per_atom": 10.78, "magnetic_order": "none", "dimensions_of_bonding": 3, "is_polar": false, "nearest_neighbours_Å": {"Ti–C": 2.04, "Ti–O": 2.16}, "neighbours": {"Ti1": "3 C (1 at 2.04 and 2 at 2.11 Å), 2 O at 2.18 Å and 12 Ti at 2.92 to 3.20 Å", "Ti2": "3 C (1 at 2.07 and 2 at 2.14 Å), 2 O at 2.16 Å and 12 Ti at 2.90 to 3.20 Å", "C1": "6 Ti (2 at 2.04 and 4 at 2.14 Å)", "C2": "6 Ti (2 at 2.07, 2 at 2.11 and 2 at 2.14 Å)", "O": "6 Ti (4 at 2.16 and 2 at 2.18 Å)"}, "lowest_mixture_of_other_formulas": [{"formula": "Ti3C2O", "space_group": "C2/m", "share_of_atoms": 0.682, "formation_energy_eV_per_atom": -1.662, "structure_is_by_analogy": true}, {"formula": "Ti2O", "space_group": "Pnnm", "share_of_atoms": 0.204, "formation_energy_eV_per_atom": -1.986, "structure_is_by_analogy": true}, {"formula": "Ti3C2", "space_group": "Fddd", "share_of_atoms": 0.114, "formation_energy_eV_per_atom": -0.903, "structure_is_from": "Alexandria"}], "energy_above_that_mixture_meV_per_atom": -40}, "notes_on_the_results": {"notes": ["The relaxed crystal is itself among the listed phases, one from Alexandria.", "No lower state came from starting with parallel spins."]}, "run_times": {"relaxation_and_ground_state": ["The learned potential PET-MAD, first guess at the structure, which DFT may not use (11 atoms): 12 s on 4 vCPUs (AMD EPYC).", "r²SCAN single point, 2 runs (11 atoms): 10 s (288 k-points, light settings) and 22 s (100 k-points, spin-polarised) on 4 vCPUs (AMD EPYC).", "r²SCAN single point, 3 runs (11 atoms): from 5 s (288 k-points, spin-polarised, light settings) to 13 s (768 k-points) on 16 vCPUs (AMD EPYC), summing to 27 s.", "r²SCAN relaxation (11 atoms, 288 k-points, 6 steps): 8 s on 16 vCPUs (AMD EPYC).", "r²SCAN single point with band energies (11 atoms, 448 k-points, bands at 583 k-points): 13 s on 16 vCPUs (AMD EPYC).", "Together these used 16 vCPU-minutes."]}}